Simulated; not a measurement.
{"film": "amorphous InGaZnO₄ of low density (5.24 g/cm³)", "defect": "an oxygen vacancy", "method": "Plane-wave PAW DFT in VASP 6.6.1, with the potentials In_d, Ga_d_GW, Zn, O and H, at 450 eV, in a periodic amorphous cell of about 72 metal atoms, made self-consistent at the one k-point (¼, ¼, ¼). Each run begins with a rough one in PBEsol, which in a charged cell gives a BRMIX warning, as it starts from neutral atoms. Every run is a single point at a structure that r²SCAN relaxed in our DFT code, in a cell that a learned potential had quenched. A defect's structure is a minimum from a search about one site. It needn't be the lowest there, nor its charge the stable one. The cell has one defect for about 100 O, and a uniform background cancels any charge. Its O are matched to the perfect film's by the least movement, which also names any vacant site, and a distance from the defect is from the nearest of that site and its H. r²SCAN and LAK are meta-GGAs, and HSE06 is a screened hybrid. A quadrupole coupling, as NMR sees it, is C_Q = eQV_zz/h, where V_zz is the largest principal value in size of the electric field gradient at the nucleus, with the atoms at rest and no spin. η is that tensor's asymmetry, from 0 to 1, and near 1 the sign of C_Q means little. Q is 2.85783 for ²H, −25.58 for ¹⁷O, 772 for ¹¹⁵In, 107 for ⁷¹Ga and 122 for ⁶⁷Zn, in mb (Pyykkö, Mol. Phys. 116, 1328, 2018), the last good to 8%. The cores are frozen, so their polarisation is left out. The atoms described are any H, any hydroxyl's O, the nearest metal to any H on metal and, where electrons are trapped, the nearby metal or pair of metals whose spheres gain most s electrons in r²SCAN. Beside an H, those must also match the metals that hold the electrons in our DFT code. If that leaves no O or no metal, the most changed one is added, which is that within 4 Å whose 1s level the defect moves most, up or down. In, Ga and Zn count as bonded to O within 2.65, 2.35 and 2.5 Å, and to H within 2.45, 2.2 and 2.25, and H to O within 1.3.", "film's_making": "The film is modelled by 8 cubic, periodic and stoichiometric cells of 168 atoms, with no surface and no hydrogen of their own. A learned potential cooled each from a melt, at 10 K/ps from 1,900 to 700 K, in a swollen box that it then released, which left it less dense, with wider voids. r²SCAN relaxed the cells to zero pressure, though a cube keeps a shear stress of about 1 GPa, and aged them: it put a vacancy (neutral, and +2) or a proton at each O, or a hydride beside each metal atom, relaxed, undid that and relaxed again, and kept any form that was over 0.04 eV lower with no O–O or metal–metal bond. A wider search can still find lower ones. A sputtered or ALD film isn't made so, and its structure may differ.", "known_errors": "Against PySCF's r²SCAN with all electrons in 11 small molecules, the gradients at In, Ga and Zn were on average 10 to 12% too small with the usual potentials, and 2 to 4% with semicore ones, which free the next s and p shells. With either they were about 4% too small at O, and 3% too large at H. In four cells of amorphous InGaZnO₄, semicore potentials raised In's by 10%, Ga's by 9% and Zn's by 4%. No value here is corrected for that. In five defects' cells with the usual potentials, a cutoff of 600 eV or four k-points moved an element's in r²SCAN by under 1% on average. No larger cell was tried, and no second code has repeated a film.", "lab_check": "Against seven measured couplings of Zn, Ga and O in crystalline oxides and hydroxides, r²SCAN's median miss was 20%, which misses our bar of 15%, LAK's 20% and HSE06's 18%. r²SCAN's were 20 to 26% too small at three Ga, 43% at the one Zn, and up to 17% too large at three O. With semicore potentials, which we tried afterwards, its median miss was 18%. We found none at In or H, or in a film.", "series": "Quadrupole couplings: oxygen vacancies in amorphous InGaZnO₄ of low density (5.24 g/cm³)", "cell": {"name": "cell 6, site 143", "atoms_with_no_defect": "In24 Ga24 Zn24 O96", "side_Å": 13.49, "film's_density_g/cm³": 5.24}, "charge": "0", "metals_about_the_vacant_site_in_the_perfect_film": "InZn3", "atoms_within_4_Å_of_the_defect_or_described_below,_by_their_numbers_in_this_cell,_xyz_in_Å": "the vacant site: 0.00 0.00 0.00; Zn 52: -1.58 -0.13 -0.83; In 2: -0.17 1.84 0.20; Zn 48: -0.58 -1.55 1.58; Zn 64: 2.43 -0.84 0.65; O 133: -2.09 -1.61 0.35; O 93: 1.29 -1.83 1.72; O 107: 2.98 0.90 0.55; O 127: 0.39 2.71 1.98; O 89: -2.24 0.17 -2.60; O 146: -2.03 2.97 0.04; O 99: 0.32 3.42 -1.22; O 126: -1.27 -1.09 3.30; O 121: 3.34 -1.88 -0.63; O 85: 2.38 1.95 -2.46", "nuclei": [{"nucleus": "¹⁷O of atom 93", "is": "the most changed O within 4 Å", "neighbours_(and_how_many_O_each_metal_has)": "Ga at 1.84 Å (4 O), Zn at 1.85 Å (3 O), Zn at 1.90 Å (3 O)", "from_the_defect_Å": 2.82, "in_the_perfect_film": "Ga at 1.81 Å (4 O), Zn at 1.90 Å (4 O), Zn at 1.95 Å (4 O)", "moved_from_there_Å": 0.11, "in_the_perfect_film_in_r²SCAN": {"C_Q_MHz": 4.08, "η": 0.98}, "C_Q_MHz": {"r²SCAN": 5.48, "LAK": 5.05, "HSE06": 5.64}, "η": {"r²SCAN": 0.27, "LAK": 0.28, "HSE06": 0.27}}, {"nucleus": "¹¹⁵In of atom 2", "is": "a metal with a share of the trapped electrons", "neighbours": "O at 2.06, 2.18 and 2.19 Å; nearest metal Zn at 2.63 Å", "from_the_defect_Å": 1.86, "in_the_perfect_film": "O at 2.01, 2.07, 2.10, 2.21 and 2.51 Å; nearest metal Ga at 2.96 Å", "moved_from_there_Å": 0.5, "s_electrons_gained_in_r²SCAN": 0.15, "in_the_perfect_film_in_r²SCAN": {"C_Q_MHz": 284, "η": 0.32}, "C_Q_MHz": {"r²SCAN": -364, "LAK": -363, "HSE06": -387}, "η": {"r²SCAN": 0.75, "LAK": 0.74, "HSE06": 0.74}}, {"nucleus": "⁶⁷Zn of atom 52", "is": "a metal with a share of the trapped electrons", "neighbours": "O at 1.91 and 1.97 Å; nearest metal In at 2.63 Å", "from_the_defect_Å": 1.79, "in_the_perfect_film": "O at 1.87, 1.92 and 1.94 Å; nearest metal Zn at 2.89 Å", "moved_from_there_Å": 0.3, "s_electrons_gained_in_r²SCAN": 0.05, "in_the_perfect_film_in_r²SCAN": {"C_Q_MHz": 47.1, "η": 0.48}, "C_Q_MHz": {"r²SCAN": 40.7, "LAK": 41.4, "HSE06": 41.8}, "η": {"r²SCAN": 0.39, "LAK": 0.38, "HSE06": 0.4}}], "other_atoms_within_4_Å": {"columns": "the atom (and its neighbours), its distance from the defect in Å, C_Q in MHz in the perfect film in r²SCAN, the same here in r²SCAN, LAK and HSE06, and η here in r²SCAN", "rows": ["Zn 48 (3 O, was 4 O) 2.29 35.0 49.5 49.9 50.0 0.18", "Zn 64 (3 O, was 4 O) 2.66 30.8 60.0 60.7 60.7 0.26", "O 133 (GaZn2) 2.67 4.44 5.29 4.89 5.45 0.72", "O 107 (GaZn2, was InGaZn2) 3.16 1.50 3.89 3.58 4.06 0.24", "O 127 (InGaZn) 3.37 4.97 5.41 4.95 5.59 0.29", "O 89 (GaZn2) 3.43 5.40 5.14 4.60 5.32 0.42", "O 146 (InGaZn) 3.60 4.87 4.76 4.37 4.96 0.74", "O 99 (In2Ga) 3.65 5.38 5.22 4.70 5.49 0.13", "O 126 (InZn2) 3.70 -4.64 4.38 4.04 4.55 0.91", "O 121 (GaZn2) 3.89 4.82 4.52 3.95 4.70 0.84", "O 85 (In2Ga) 3.94 2.78 3.11 2.81 3.28 0.40"]}, "run_times": ["r²SCAN ground state, with core levels and field gradients, in VASP, 2 runs (167 to 168 atoms): 711 to 827 s each on 16 vCPUs (AMD EPYC, Intel Xeon).", "LAK ground state, with core levels and field gradients, in VASP (167 atoms): 896 s on 16 vCPUs (Intel Xeon).", "HSE06 ground state, with core levels and field gradients, in VASP (167 atoms): 3,719 s on 16 vCPUs (AMD EPYC)."]}